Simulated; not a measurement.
{"formula": "Y12Co6Ni", "space_group": "Im-3", "property": "Bader charges", "method": {"name": "r²SCAN, with Bader's analysis of the density", "program": "our DFT code", "known_error": "In our tests on over 100 crystals, our DFT code's and VASP's mean charges of an element differed by 0.01 e in the median, and by about 0.3 e at most, in perchlorates, where our DFT code's match a calculation with all the electrons."}, "notes": ["A Bader charge is not an oxidation state: in a salt it's usually smaller, and in an alloy it also counts how the atoms share the space.", "Our own script averages the atoms' charges, and gives any maximum of the density on a bond between two like atoms of a non-metal or metalloid to those atoms.", "The remaining notes are on the crystal's structure and ground state.", "r²SCAN puts the magnetic metals Cr, Fe and Co too low in energy beside many of their compounds, so one that has been made can seem unstable, most of all where that element is among its competing phases.", "r²SCAN can give a metal moments that are too large, or that the real one lacks, and can choose the wrong order."], "caution": "Some of these results are doubtful; see the notes after them.", "values": {"mean_charges_e": null}, "structure": {"cell": {"a": 9.629}, "sites": [["Y", "24g", 0, 0.1903, 0.2984], ["Co", "12e", 0.1124, 0, 0.5], ["Ni", "2a", 0, 0, 0]], "relaxed_in": "r²SCAN", "starting_structure": "a calculated one from the Alexandria database"}, "ground_state": {"method": "r²SCAN", "program": "our DFT code", "energy_above_hull_meV_per_atom": 94, "magnetic_order": "ferrimagnetic"}, "notes_on_the_results": {"notes": ["A run for this analysis departs from the ground state's: a moment differs by 0.20 μB. So one of the two isn't converged, or they are in different states. For that reason its figures, which follow, don't count as the crystal's values.", "Bader charges, in e, as each element's mean: Y +1.20, Co −1.79 and Ni −2.18.", "The density has maxima away from the nuclei, whose 1.44 electrons per formula unit belong to no atom.", "The atoms' regions have mean volumes, in Å³, of: Y 20.1, Co 25.4 and Ni 38.4. They leave out 3% of the cell, where the density is under 0.001 electrons per bohr³ or belongs to no atom."]}, "run_times": {"this_property": ["Our DFT code, r²SCAN single point with Bader charges (19 atoms, 6×6×6 k-mesh, spin-polarised): 2.1 min on 16 vCPUs (Intel Xeon)."]}}